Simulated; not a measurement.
{"material": "amorphous Sn₇₉Ga₂₁ oxide", "nominal_atomic_percent": {"Ga": 7.25, "O": 65.46, "Sn": 27.29}, "how_its_cells_were_made": "The learned potential PET-MAD-S 1.6 cooled 6 melts of about 100 atoms (starting temperature 3200 to 3500 K) at 71 to 78 K/ps, with its pressure corrected to DFT's, to 45% of their starting temperature, and then to 300 K in a few ps. VASP, in r²SCAN+rVV10 without spin, then relaxed each glass's atoms and volume at 0 K. Springs kept the hot anions from pairing. So fast a quench leaves more disorder than a real glass has, and the composition may really crystallise or unmix.", "cell": "Number 2 of 6. One cell's values scatter about the glass's.", "atoms_in_the_cell": {"Ga": 6, "O": 63, "Sn": 27}, "structure": {"method": "A learned potential's quench, last relaxed in r²SCAN+rVV10 by our DFT code.", "cubic_cell_side_angstrom": 10.707, "positions_angstrom": {"Ga": [[0.61, 1.58, 1.09], [0.5, 1.92, 4.42], [6.48, 8.5, 3.32], [8.45, 8.56, 10.61], [10.6, 1.18, 9.16], [1.43, 6.13, 9.72]], "O": [[5.14, 7.02, 3.65], [1.07, 8.66, 6.24], [1.56, 0.72, 10.06], [9.16, 7.62, 7.25], [0.91, 3.71, 3.86], [9.86, 9.17, 9.73], [2.36, 5.8, 0.59], [3.49, 3.72, 3.03], [7.14, 2.74, 6.33], [7.72, 6.87, 10.06], [4.71, 3.49, 0.59], [0.3, 6.59, 4.61], [10.38, 5.69, 9.7], [4.98, 0.9, 2.96], [6.43, 8.47, 7.94], [7.67, 0.88, 4.56], [5.99, 4.37, 4.15], [5.93, 4.6, 9.36], [6.65, 6.63, 6.34], [9.69, 2.85, 5.28], [7.13, 9.89, 10.42], [4.41, 0.87, 0.35], [4.87, 6.23, 1.17], [8.05, 10.36, 7.19], [3.58, 2.37, 8.31], [7.36, 4.67, 1.39], [0.68, 3.01, 8.96], [4.48, 2.15, 5.44], [2.53, 4.73, 5.86], [6.32, 1.77, 9.08], [9.19, 2.07, 8.1], [5.19, 4.41, 6.69], [10.38, 1.25, 2.82], [2.16, 0.8, 1.89], [8.66, 5.4, 4.66], [1.87, 0.45, 4.39], [2.66, 4.98, 8.86], [0.16, 10.61, 7.81], [4.68, 6.85, 9.13], [2.94, 8.69, 3.99], [5.28, 9.0, 1.95], [7.56, 7.01, 2.89], [3.63, 7.3, 6.46], [10.15, 0.32, 5.3], [2.91, 10.21, 7.56], [9.34, 7.55, 1.19], [7.02, 1.78, 1.27], [1.44, 2.06, 6.28], [8.64, 3.88, 10.22], [2.59, 6.19, 3.35], [1.71, 7.75, 8.84], [8.06, 4.96, 7.69], [7.64, 9.85, 2.39], [1.76, 3.11, 1.13], [10.36, 5.47, 2.14], [0.24, 4.78, 7.07], [8.68, 8.64, 4.54], [4.6, 9.72, 9.28], [10.6, 9.12, 3.0], [5.53, 0.5, 6.93], [9.86, 1.32, 0.1], [6.11, 9.33, 4.96], [2.38, 8.64, 1.34]], "Sn": [[5.68, 0.61, 4.84], [3.32, 0.58, 9.34], [6.1, 0.04, 1.31], [5.4, 2.51, 7.4], [9.14, 10.51, 3.55], [3.63, 8.3, 8.13], [3.75, 7.6, 2.27], [1.63, 4.76, 2.27], [8.99, 5.64, 0.53], [1.98, 3.57, 7.52], [6.62, 6.4, 8.44], [9.67, 4.03, 8.51], [6.76, 3.16, 10.65], [7.64, 8.49, 6.27], [4.11, 4.05, 4.9], [6.17, 5.62, 2.6], [10.44, 4.7, 5.15], [8.7, 1.4, 6.3], [3.66, 2.15, 1.77], [9.59, 7.26, 3.24], [2.17, 7.24, 5.17], [6.51, 10.4, 8.57], [7.17, 4.74, 5.84], [10.64, 8.6, 8.04], [1.76, 9.83, 2.82], [4.16, 5.17, 10.27], [1.43, 10.69, 6.27]]}}, "density": {"method": "The volume that VASP's r²SCAN+rVV10 gave after the learned potential's quench.", "known_error": "It was 4% from the measured density (root mean square) in 45 oxide glasses and dense films.", "g_per_cm3": 6.26}, "thermal_conductivity": {"method": "Calculated by the harmonic theory of Allen and Feldman, in r²SCAN+rVV10 without spin, by our plane-wave PAW DFT code. That relaxed the cell's atoms again at its volume, to 0.003 eV/Å, and found its force constants by perturbation theory, at 500 eV and Γ. They were interpolated to 4×4×4 wavevectors, with the long-ranged forces of the Born charges. A mode's diffusivity sums its couplings to the others by the heat flux, and we gave that sum's delta function a Gaussian's standard deviation of 1.2 meV, which is four spacings of the lower half of the modes. The modes have Bose–Einstein statistics, and the structure is frozen at every temperature. Anharmonicity, the long free paths of sound waves, any electrons' heat and a film's interfaces are left out.", "known_error": "It usually reads low, and it failed its check on films. For about 55 bulk oxide glasses at room temperature, it gave a median 0.8 of the measured value, and 0.65 to 1.1 for eight in ten. About a quarter of those were measured as diffusivities, which we multiplied by our own heat capacities. For 19 oxide and nitride films the median was 0.8 too, but that range was 0.5 to 1.6, and it predicted the changes between one laboratory's films no better than assuming none. In–Zn and In–Ga–Zn oxides read 0.45 to 0.75, and no oxide of Hf or Zr could be checked. Other temperatures are nearly unchecked, and the cold values can be much lower still, as Si₃N₄'s was at 100 K.", "at_300_k_w_per_m_k": 0.783, "along_x_y_and_z_at_300_k_w_per_m_k": [0.758, 0.806, 0.786], "by_temperature_w_per_m_k": {"100 K": 0.409, "150 K": 0.554, "200 K": 0.657, "250 K": 0.731, "300 K": 0.783, "400 K": 0.849, "500 K": 0.885, "600 K": 0.907}}, "dielectric_response": {"method": "Perturbation theory in r²SCAN+rVV10 by our DFT code, on a shifted 2×2×2 mesh, with the ions' part from the harmonic modes at Γ. One soft mode can dominate that part in a cell.", "known_error": "These weren't themselves checked against measurements. In 356 oxide cells both constants were a median 2% above those of a method in VASP, whose static constant erred by about 25% against measured oxides. That one was 1.6 to 1.8 times too high for five of nine films with much La or Zr, and only 0.4 to 0.6 of the four highest measured constants, those of Nb₂O₅, SrTa₂O₆, LaLuO₃ and a bismuth borate.", "electronic_dielectric_constant": 4.17, "static_dielectric_constant": 11.9, "mean_born_charges_e": {"Ga": 3.03, "O": -2.04, "Sn": 4.09}}, "run_times": ["r²SCAN+rVV10 relaxation, perturbation theory with a field and Allen–Feldman sums in our DFT code (96 atoms): 889 s on 16 vCPUs (AMD EPYC)."]}